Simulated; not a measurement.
{"formula": "ScZrIrCu", "space_group": "F-43m", "property": "Mössbauer parameters", "of": {"nucleus": "193Ir"}, "method": {"name": "r²SCAN", "program": "dft", "known_error": "In our tests its isomer shifts missed 7 measured ones by 0.12 mm/s on average, of a range of 2.5, but none was in an alloy."}, "notes": ["The parameters are for atoms at rest. They are calculated with harder PAW data than usual. Velocities are for the γ ray of 73 keV.", "The isomer shift is against Ir metal, from the density at the nucleus by a straight line that is fitted to the measured shifts of 7 sites. So few sites make the known error itself unsure, and five of them are complex ions, which we calculated in salts of our own choice.", "The values leave out spin–orbit coupling."], "values": {"sites": {"Ir": {"isomer_shift_mm_per_s": 2.19, "quadrupole_splitting_mm_per_s": 0}}}, "structure": {"cell": {"a": 6.505}, "sites": [["Sc", "4a", 0, 0, 0], ["Zr", "4b", 0.5, 0.5, 0.5], ["Ir", "4c", 0.25, 0.25, 0.25], ["Cu", "4d", 0.75, 0.75, 0.75]], "relaxed_in": "r²SCAN", "starting_structure": "a calculated one from the Alexandria database"}, "ground_state": {"method": "r²SCAN", "program": "dft", "energy_above_hull_meV_per_atom": 31, "magnetic_order": "none"}, "notes_on_the_results": {"notes": ["By Löwdin's projections, Ir's d orbitals hold 8.06 electrons. These counts move charge from anions to cations, so they compare only between sites with like neighbours, and to about 0.03 electron."]}, "run_times": {"this_property": ["r²SCAN single point with electric field gradients, 2 runs (4 atoms, 800 eV cutoff): 55 s (18×18×18 k-mesh) and 86 s (24×24×24 k-mesh) on 4 vCPUs (AMD EPYC).", "r²SCAN single point (4 atoms, 15×15×15 k-mesh): 12 s on 4 vCPUs (AMD EPYC).", "Together these used 10 vCPU-minutes."]}}